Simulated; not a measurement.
{"formula": "RbAgThCl6", "space_group": "P-31c", "property": "refractive index and optical absorption", "method": {"name": "r²SCAN+rVV10 by independent particles, moved to HSE06's gap, without excitons, local fields, phonons or spin–orbit coupling", "program": "dft", "known_error": "In our tests on 54 crystals with direct gaps over 1.2 eV, it missed the refractive index measured below the gap by 3% on average, while Abbe numbers were about a quarter too high, and absorption near the edge was often only half the measured."}, "notes": ["The onsets rest on HSE06's gap, which is too narrow in such halides, and leave out excitons, which lower a real edge and so take back part of that error. In our tests on five, that gap lay from 1.5 eV under the measured edge of absorption to 0.3 above it.", "Coordinates of k are in the reciprocal axes of the conventional cell.", "The remaining notes are on the crystal's structure and ground state.", "r²SCAN+rVV10 puts Cu's and Ag's filled d levels too high, so such a compound's gap is typically 1 to 2 eV too narrow, and can close.", "With spin–orbit coupling a gap in r²SCAN+rVV10 is usually too narrow, so it needn't be nearer the real one than the gap without."], "structure": {"cell": {"a": 6.905, "c": 14.572}, "sites": [["Rb", "2b", 0, 0, 0], ["Ag", "2c", "1/3", "2/3", 0.25], ["Th", "2d", "2/3", "1/3", 0.25], ["Cl", "12i", 0.0057, 0.3628, 0.6417]], "relaxed_in": "r²SCAN+rVV10", "starting_structure": "a calculated one from the Alexandria database"}, "values": {"refractive_index_at_long_wavelengths": 1.67, "electronic_permittivity": 2.78, "refractive_index_at_589_nm": 1.69, "refractive_index_at_589_nm_by_polarisation": {"across c": 1.7, "along c": 1.68}, "birefringence_at_long_wavelengths": 0.013, "birefringence_at_589_nm": 0.015, "abbe_number": 41, "onset_of_direct_absorption_at_1_per_μm_eV": 5.31, "onset_above_band_gap_eV": 0.02, "onset_of_direct_absorption_at_10_per_μm_eV": 5.49, "direct_absorption_at_589_nm_per_μm": 0, "efficiency_of_an_ideal_solar_cell_0.5_μm_thick_by_direct_absorption_percent": 0.0}, "ground_state": {"method": "r²SCAN+rVV10", "program": "dft", "energy_above_hull_meV_per_atom": 67, "magnetic_order": "none"}, "notes_on_the_results": {"notes": ["Every transition is moved up by 1.36 eV, which makes the least direct gap 5.30 eV, as in HSE06. That is also its band gap, to within 0.02 eV.", "The transition across r²SCAN+rVV10's least direct gap, at a point near k = (0.67, −0.33, 0.38), is weak: its Kane energy 2|p|²/m is 0.02 eV, as a mean over polarisations (0.04 across c and 0.00 along c). That is summed over the 2 transitions within about 0.03 eV of the lowest. The first transition at that point whose mean Kane energy is 1 eV or more lies 2.45 eV higher.", "Some polarisation reaches 1 per μm at 5.30 eV, and at 5.47 eV all of them do, a spread of 0.17 eV. By axis, it is first reached at 5.30 eV across c and 5.47 eV along c. In between, the strongest absorption falls back to 1.2 per μm, at 5.40 eV.", "Up to 12 eV, the mean ε₂, smoothed by 0.1 eV, has 5 peaks, of which the lowest in energy and the most prominent are 0.96 at 5.7 eV, 3.9 at 8.0 eV, 4.0 at 9.0 eV and 3.7 at 10.3 eV."]}, "run_times": {"this_property": ["HSE06 single point with band energies (18 atoms, 12 k-points, bands at 4 k-points): 57 s on 16 vCPUs (Intel Xeon).", "r²SCAN+rVV10 single point with independent-particle optics (18 atoms, 32 k-points, 210 bands, k·p interpolation between the k-points): 1.8 min on 4 vCPUs (Intel Xeon).", "r²SCAN+rVV10 single point with independent-particle optics (18 atoms, 32 k-points, 1 k-point for the optics, 73 empty bands): 84 s on 4 vCPUs (Intel Xeon).", "Together these used 28 vCPU-minutes."]}}